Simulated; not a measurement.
{"formula": "La3O4Br", "space_group": "Cmcm", "property": "lattice thermal conductivity", "of": {"temperature_K": 600}, "method": {"name": "the phonons' Boltzmann equation with three-phonon, four-phonon and isotope scattering, and wave-like tunnelling between branches, on forces from r²SCAN", "program": "The DFT code, phono3py 4.13 and FourPhonon 1.3, with our own scripts for the force constants", "known_error": "In our test of r²SCAN near 300 K on 7 crystals with such strongly damped phonons, it was typically a factor of 1.4 from the measured value, and mostly too low."}, "notes": ["The crystal is taken as perfectly ordered, and any mixing of its elements on one kind of site, as in a solid solution, would usually lower the conductivity, and greatly if their masses differ widely.", "The conductivity is a mean over directions, for the perfect lattice as it is at 0 K, whether or not that survives to this temperature.", "The force constants were fitted to the forces in 86 randomly displaced supercells, with Born charges found by perturbation theory with r²SCAN.", "The strongest bonds set the cubic forces' share, which says little of a loosely held atom.", "The carriers' medians are weighted by the heat that each mode carries, and that of the free path needn't be the product of the other two. These medians follow whichever modes still carry the heat, so more scattering can raise them.", "Branches are counted from the lowest at each wavevector.", "The phonons' mesh has 550 wavevectors, and a listed mode's share of the heat is that of all its equivalent wavevectors together. The modes nearest Γ also stand for the longer waves that the mesh misses, so their shares, and those of the lowest frequencies, depend on the mesh. The four-phonon rates are sampled at random, so the lifetime and share of a mode that is scattered mostly that way can be far off.", "Tunnelling between branches is in the conductivity, and is left out of the shares of the heat and of the medians.", "An element's sites are numbered in the order in which the structure lists them.", "Wavevectors q are in the reciprocal axes of the conventional cell.", "The remaining notes are on the crystal's structure and ground state.", "The gap in r²SCAN is typically 20 to 30% too narrow, by our tests."], "caution": "Some of these results are doubtful; see the notes after them.", "structure": {"cell": {"a": 4.271, "b": 12.585, "c": 12.399}, "sites": [["La", "4c", 0, 0.3796, 0.25], ["La", "8f", 0, 0.321, 0.6013], ["O", "4c", 0, 0.5634, 0.25], ["O", "4c", 0, 0.7995, 0.25], ["O", "8f", 0, 0.2674, 0.0899], ["Br", "4a", 0, 0, 0]], "relaxed_in": "r²SCAN", "starting_structure": "a guess, made by putting other elements into another crystal's structure, and relaxing or resizing it with learned potentials"}, "values": {"conductivity_W_per_m_K": 1.7, "conductivity_by_axis_W_per_m_K": {"a": 2.1, "b": 1.2, "c": 1.9}, "isotopically_pure_conductivity_W_per_m_K": 1.7, "conductivity_in_100_nm_grains_W_per_m_K": 1.5, "conductivity_by_axis_within_one_100_nm_grain_W_per_m_K": {"a": 2.0, "b": 0.97, "c": 1.7}, "frequency_below_which_heat_is_carried_in_100_nm_grains_cm-1": {"50%": 82, "90%": 295}, "percent_of_heat_by_the_lowest_three_branches_in_100_nm_grains": 20, "lattice_thermal_diffusivity_mm2_per_s": 0.9, "isochoric_heat_capacity_MJ_per_m3_K": 1.92, "heat_carriers": {"median_free_path_nm": 4.5, "median_speed_km_per_s": 2.0, "median_lifetime_ps": 2.7, "percent_of_heat_capacity_that_carries_half_the_heat": 4.9}, "frequency_below_which_heat_is_carried_cm-1": {"50%": 73, "90%": 255}, "percent_of_heat_by_frequency_cm-1": {"0 to 50": 31, "50 to 100": 34, "100 to 150": 14, "150 to 200": 9, "200 to 250": 2, "250 to 300": 2, "300 to 350": 5, "over 350": 4}, "percent_of_heat_by_branch": {"1": 4, "2": 13, "3": 9, "4": 13, "5": 8, "6": 5, "7 to 48": 48}, "modes_that_carry_the_most_heat": [{"branch": 2, "at": "q = (0, 0, 1/5)", "equivalent_wavevectors": 2, "frequency_cm-1": 15, "speed_km_per_s": 2.8, "lifetime_ps": 94, "percent_of_heat": 3.9}, {"branch": 4, "at": "q = (0, 1/5, 0)", "equivalent_wavevectors": 2, "frequency_cm-1": 28, "speed_km_per_s": 5.2, "lifetime_ps": 26, "percent_of_heat": 3.5}, {"branch": 2, "at": "q = (0, 1/5, 1/5)", "equivalent_wavevectors": 4, "frequency_cm-1": 21, "speed_km_per_s": 2.6, "lifetime_ps": 52, "percent_of_heat": 3.4}, {"branch": 2, "at": "q = (1/11, 1/5, 0)", "equivalent_wavevectors": 4, "frequency_cm-1": 23, "speed_km_per_s": 2.8, "lifetime_ps": 25, "percent_of_heat": 2.1}, {"branch": 4, "at": "q = (0, 1/5, 1/5)", "equivalent_wavevectors": 4, "frequency_cm-1": 36, "speed_km_per_s": 3.4, "lifetime_ps": 8.1, "percent_of_heat": 0.9}, {"branch": 3, "at": "q = (1/11, 2/5, 1/5)", "equivalent_wavevectors": 8, "frequency_cm-1": 37, "speed_km_per_s": 2.4, "lifetime_ps": 9.1, "percent_of_heat": 0.8}, {"branch": 5, "at": "q = (1/11, 1/5, 1/5)", "equivalent_wavevectors": 8, "frequency_cm-1": 50, "speed_km_per_s": 3.2, "lifetime_ps": 3.9, "percent_of_heat": 0.8}, {"branch": 1, "at": "q = (0, 1/5, 1/5)", "equivalent_wavevectors": 4, "frequency_cm-1": 17, "speed_km_per_s": 2.5, "lifetime_ps": 8.8, "percent_of_heat": 0.5}], "heat_capacity_weighted_anharmonic_linewidth_percent_of_frequency": 5.1, "cubic_forces_at_classical_thermal_displacements_percent_of_harmonic": 21, "four_phonon_percent_of_heat_carrying_phonons_scattering": 19, "tunnelling_percent_of_conductivity": 18}, "ground_state": {"method": "r²SCAN", "program": "dft", "energy_above_hull_meV_per_atom": 0, "magnetic_order": "none"}, "notes_on_the_results": {"notes": ["The conductivity would be 34% higher without four-phonon scattering, and 2% lower in the relaxation-time approximation.", "Our own correction for the longest sound waves, which phono3py's mesh samples poorly, gives 5% of the conductivity.", "The grains' walls are taken to scatter every phonon. The conductivity in grains includes 0.31 W/(m K) of tunnelling, which was calculated again with the walls' scattering added to the modes' widths. The values by axis within one grain include tunnelling.", "Tunnelling isn't calculated again for the mean values without four-phonon scattering and with one isotope of each element, but is held at 0.31 W/(m K).", "By the fitted force constants, the lowest optical mode at Γ is 19 cm⁻¹, with 73% of its kinetic energy on Br and 23% on La (13% on La1 and 10% on La2); and the lowest mode of the waves that double the cell, at q = (0, 0, 1/2), is 24 cm⁻¹, moving the atoms mostly along b, with 53% of its kinetic energy on La (38% on La2 and 15% on La1) and 38% on Br. Under 40 cm⁻¹ the fit can be off by tens of cm⁻¹, and can hide a weak instability. A mode can be low because its atoms are heavy, so these shares needn't show which atom is held most loosely.", "At 600 K its phonons are strongly damped. Heat then also shifts their frequencies, which is left out, and can change the value by a third or more.", "A separate calculation of its harmonic spectrum, by frozen waves, found no imaginary mode at its own wavevectors."]}, "run_times": {"this_property": ["Drawing of randomly displaced supercells: 2 s on 4 vCPUs (AMD EPYC).", "r²SCAN single point, 54 runs: from 6 s (64 atoms, 4 k-points) to 20 s (80 atoms, 6 k-points) on 16 vCPUs (AMD EPYC), summing to 7.1 min.", "r²SCAN single point, 36 runs: from 9 s (48 atoms, 2 k-points) to 16 s (48 atoms, 4 k-points) on 4 vCPUs (AMD EPYC), summing to 8.2 min.", "r²SCAN DFPT permittivity and Born charges with their ground state (16 atoms, 40 k-points, further k-points of its own for the field's response): 17 s on 16 vCPUs (AMD EPYC).", "phono3py and FourPhonon, phonon Boltzmann transport with three-phonon scattering and randomly sampled four-phonon processes, after a fit of force constants to given forces (16 atoms, 550 three-phonon q-points): 3.5 min on 16 vCPUs (Intel Xeon).", "Together these used 3.5 vCPU-hours."]}}